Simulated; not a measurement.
{"formula": "CdSbAsO6", "space_group": "P-31c", "property": "effective masses", "method": {"name": "r²SCAN without spin–orbit coupling or phonons, as the bare bands' conductivity masses, averaged over each edge's carriers at 300 K", "program": "The DFT code and BoltzTraP2 26.3.1", "known_error": "We have no test on bands as narrow as its holes', whose masses depend strongly on the functional, and whose real carriers often hop as small polarons, while in our tests the electrons' masses of 12 semiconductors were 8% off HSE06's."}, "notes": ["A carrier's mass is the harmonic mean over directions.", "The distance to the next band is the least at one k-point, among the states within 0.1 eV of the edge.", "The remaining notes are on the crystal's structure and ground state.", "The gap in r²SCAN is typically 20 to 30% too narrow, by our tests."], "structure": {"cell": {"a": 5.063, "c": 9.687}, "sites": [["Cd", "2b", 0, 0, 0], ["Sb", "2c", "1/3", "2/3", 0.25], ["As", "2d", "2/3", "1/3", 0.25], ["O", "12i", 0.0211, 0.3813, 0.6418]], "relaxed_in": "r²SCAN", "starting_structure": "a calculated one from the Alexandria database"}, "values": {"electron_mass_mₑ": 0.28, "electron_masses_by_direction_mₑ": {"in the ab plane": 0.26, "along c": 0.32}, "electron_density_of_states_mass_mₑ": 0.27, "effective_density_of_conduction_states_at_300_K_per_cm3": 3.6e+18, "conduction_bottom_at": "Γ", "distance_to_the_next_conduction_band_eV": 1.73, "hole_mass_mₑ": 6.7, "hole_masses_by_direction_mₑ": {"in the ab plane": 12, "along c": 3.6}, "hole_density_of_states_mass_mₑ": 21, "effective_density_of_valence_states_at_300_K_per_cm3": 2.5e+21, "valence_top_at": "M", "distance_to_the_next_valence_band_eV": 0.0}, "ground_state": {"method": "r²SCAN", "program": "dft", "energy_above_hull_meV_per_atom": 14, "magnetic_order": "none"}, "run_times": {"this_property": ["r²SCAN single point with band energies, 2 runs (18 atoms, 48 k-points): 6 s (bands at 1 k-point) and 12 s (bands at 40 k-points) on 4 vCPUs (Intel Xeon).", "r²SCAN single point with band energies, 4 runs (18 atoms, 48 k-points): from 8 s (bands at 238 k-points) to 21 s (bands at 320 k-points) on 16 vCPUs, summing to 59 s.", "BoltzTraP2, band interpolation and Boltzmann transport (18 atoms, 8 bands, 449 irreducible k-points): 7 s on 4 vCPUs (AMD EPYC).", "Together these used 17 vCPU-minutes."]}}